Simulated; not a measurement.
{"formula": "Ba4In2Te2S5", "space_group": "P4/mbm", "property": "surface energy and band edges", "of": {"face": "(1 0 0)", "termination": "Te, with BaS2 at 0.23 Å beneath it as cut"}, "method": {"name": "r²SCAN+rVV10 on a slab, with HSE06 for the band edges that are marked so", "program": "dft", "known_error": "In our tests on ten faces, ionisation energies were on average 0.4 eV off in HSE06 and 0.8 in r²SCAN, and up to 1.1 and 1.7 too low (MgO), and seven faces' affinities 0.3 and 0.4 eV off on average, and up to 0.9 and 1.2; the surface energy is untested."}, "notes": ["The cut breaks 10.8 Ba–S (3.08 to 3.30 Å) and 4.3 Ba–Te (3.89 Å) bonds per nm², for the two new faces together.", "The slab is bare and stoichiometric. A learned potential (PET-OMat) chose its cut and starting positions, from which r²SCAN+rVV10 relaxed it, with its middle held. A reconstruction may have been missed.", "The remaining notes are on the crystal's structure and ground state.", "The gap in r²SCAN+rVV10 is typically 20 to 30% too narrow, by our tests.", "With spin–orbit coupling a gap in r²SCAN+rVV10 is usually too narrow, so it needn't be nearer the real one than the gap without."], "structure": {"cell": {"a": 8.37, "c": 11.042}, "sites": [["Ba", "4e", 0, 0, 0.2815], ["Ba", "4g", 0.1576, 0.6576, 0], ["In", "4f", 0, 0.5, 0.3396], ["Te", "4h", 0.185, 0.685, 0.5], ["S", "2a", 0, 0, 0], ["S", "8k", 0.3433, 0.8433, 0.1952]], "relaxed_in": "r²SCAN+rVV10", "starting_structure": "a calculated one from the Materials Project", "slab": {"atoms": 78, "thickness_A": 25.1, "surface_cell": {"a": 8.37, "b": 11.04, "gamma": 90.0}}}, "values": {"surface_energy_J_per_m2": 0.59, "ionisation_energy_eV": 5.09, "electron_affinity_eV": 2.7, "ionisation_energy_hse06_eV": 5.35, "electron_affinity_hse06_eV": 2.45, "gap_at_face_eV": 2.39, "tensile_surface_stress_averaged_over_directions_N_per_m": 0.5, "outer_atoms_move_out_from_slab_middle_A": {"Te": -0.02}}, "ground_state": {"method": "r²SCAN+rVV10", "program": "dft", "energy_above_hull_meV_per_atom": 0, "magnetic_order": "none"}, "notes_on_the_results": {"notes": ["The values leave out spin–orbit coupling, which takes the crystal's gap from 2.39 to 2.28 eV, and can move both band edges.", "Another cut of this face gives 0.64 J/m²."]}, "run_times": {"this_property": ["The learned potential PET-OMat, first guess at the structure, which DFT may not use (26 atoms): 13 s on 4 vCPUs (AMD EPYC).", "The learned potential PET-OMat, screening and relaxations of candidate slabs, 3 runs (at most 128 atoms): from 65 s (1 face) to 8.2 min (13 faces) on 16 vCPUs, summing to 11 min.", "r²SCAN+rVV10 relaxation in a fixed cell, 10 runs (cell with vacuum): from 20 s (26 atoms, 4 k-points, 5 steps) to 2.3 min (156 atoms, 2 k-points, 5 steps) on 16 vCPUs (AMD EPYC), summing to 11 min.", "r²SCAN+rVV10 single point, 15 runs: from 12 s (26 atoms, 9 k-points, cell with vacuum) to 2.9 min (156 atoms, 4 k-points, cell with vacuum) on 16 vCPUs, summing to 12 min.", "r²SCAN+rVV10 single point, 4 runs (26 atoms): from 20 s (18 k-points) to 26 s (24 k-points) on 4 vCPUs (AMD EPYC), summing to 91 s.", "r²SCAN+rVV10 single point with band energies, 5 runs (cell with vacuum): from 55 s (52 atoms, 9 k-points, bands at 16 k-points) to 8.4 min (156 atoms, 4 k-points, bands at 14 k-points) on 16 vCPUs (AMD EPYC), summing to 18 min.", "r²SCAN+rVV10 single point with band energies, 2 runs (26 atoms, bands at 1 k-point): 17 s (8 k-points) and 20 s (18 k-points) on 4 vCPUs (AMD EPYC).", "HSE06 single point with band energies (26 atoms, 18 k-points, bands at 2 k-points): 32 s on 32 vCPUs (AMD EPYC).", "HSE06 single point, 5 runs (cell with vacuum): from 52 s (26 atoms, 4 k-points) to 2.3 min (104 atoms, 1 k-point) on 16 vCPUs (AMD EPYC), summing to 8.2 min.", "Together these used 16 vCPU-hours.", "These runs were for 5 cuts of its faces together."]}}